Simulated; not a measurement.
{"material": "amorphous SiO₂/largely crystalline HfO₂ with an oxide layer of 75% In and 25% La", "family": "dipole layers between amorphous silica and largely crystalline hafnia", "design": {"dopant": "La", "codopant": "In", "share": 75}, "added_cations_1e14_per_cm2": {"In": 5.44, "La": 1.81}, "method": "Learned potentials made this structure. NEP89 quenched the two films, and PET-MAD relaxed them, and then, with every mass set to 25 u, melted the middle of the stack at 5000 K, held it at 3200 K for 4.5 ps, cooled it to 1400 K in 9 ps and then to 100 K, and relaxed it. r²SCAN at 500 eV (PAW, Γ point, dipole correction) then relaxed it for up to 12 steps, towards 0.12 eV/Å. Atoms tagged 0 stayed where the potentials put them, and those tagged 2 moved as one body. The undoped stacks' and crystalline oxides' values were calculated beforehand in the DFT code, with the same PAW files. A threshold shift is the vacuum step of a blank, which is the same stack with a layer of HfO₂, less this stack's.", "check_against_measurements": "This method missed its check: for six elements, differences between mean shifts were 0.32 V off, where 0.25 was allowed and predicting no change gives 0.44. That supports a large change's direction, and not its size. The other quantities are unchecked. No measured shift was compared for In.", "limits": "There is no silicon channel, gate metal or fixed charge, and the layer was put at the interface by hand. The potentials have no explicit long-range electrostatics. PET-MAD's energies favour large dipoles more than r²SCAN's do, so it probably exaggerates differences between layers. The slab's free faces can set its gap. The melt's height is fixed by an assumed volume for each oxide, which the added thickness mostly repeats.", "note": "This is one small glass. Its step scatters from glass to glass by 0.6 to 1.2 V, depending on the layer, so only the mean of many is a prediction. A state's shares are as the DFT code divides it among the atoms, and another division would give other shares.", "zero_of_the_shifts": "The blank only adds HfO₂ to HfO₂, which should shift nothing, yet its vacuum step lies 0.26 ± 0.05 V from that of the stack with no layer, for an unknown cause. So the zero of these shifts is unsure by about that much, and those from the blank were mostly more negative than the measured ones. This layer's mean shift is negative from the blank and positive from the stack with no layer, so the calculation doesn't show which way it moves a threshold.", "threshold_shift_of_all_cells_V": {"mean": -0.252, "standard_error": 0.069, "cells": 127, "mean_from_the_stack_with_no_layer": 0.016}, "r2SCAN": {"vacuum_step_hafnia_less_silica_eV": -1.324, "slab_gap_eV": 3.508, "highest_filled_state_shares": {"O": 0.95, "Si": 0.0, "Hf": 0.04, "In": 0.01, "La": 0.0}, "lowest_empty_state_shares": {"O": 0.58, "Si": 0.03, "Hf": 0.04, "In": 0.32, "La": 0.03}, "threshold_shift_V": -0.302, "largest_force_left_eV_per_angstrom": 0.26, "dopants": {"In": {"effective_coordination_number": 4.35, "oxygen_bond_angstrom": 2.081, "share_of_its_oxygens_on_Si": 0.33, "share_of_its_oxygens_on_Hf": 0.57}, "La": {"effective_coordination_number": 5.68, "oxygen_bond_angstrom": 2.456, "share_of_its_oxygens_on_Si": 0.64, "share_of_its_oxygens_on_Hf": 0.5}}, "Si_O_Si_bridges": 40, "oxygens_on_one_Si": 16, "O_O_bonds": 0}, "structure_from_the_learned_potentials": {"cell_angstrom": [10.5, 10.5, 29.0], "elements": "O Si O O O O O O O O O O O Si Si Si O O Si Si O O O O Si Si O Si Si O Si O Si O O O O Si O Si Si O O O Si O O O O O Si O O O O O O O Si O Si O Si O O Si Si Si Si O O O O Hf O O O Hf O O O Hf O O Hf O O Hf Hf O O Hf O O O O Hf O O O O Hf Hf O Hf O Hf Hf O Hf O O O Hf O O Hf O O Hf O O O Hf Hf O Hf O O O O Hf Hf O O Hf O O O O O Hf O O In In O O O O In In O La In O O O In La O O O O", "tags": "10011000111011110011001000001110011011000111110101101001111000011100110012112122211122112221111112212122222121121222112122112111221221122111222111111111111111111111", "positions_angstrom": [[7.056, 0.371, 11.818], [8.002, 7.991, 6.022], [7.133, 3.147, 7.393], [7.861, 6.578, 9.423], [5.037, 6.706, 9.737], [8.863, 3.274, 5.486], [6.727, 7.056, 5.636], [1.797, 2.548, 8.472], [5.236, 0.598, 15.38], [2.55, 2.44, 15.132], [3.004, 5.574, 11.001], [3.029, 1.208, 6.558], [0.233, 6.702, 11.337], [5.517, 10.284, 11.935], [0.125, 2.603, 11.799], [3.88, 8.596, 19.226], [7.755, 9.486, 5.361], [6.931, 1.698, 5.137], [6.576, 4.599, 12.127], [1.171, 0.097, 10.974], [6.109, 5.636, 7.769], [7.339, 0.576, 7.497], [0.185, 3.208, 10.309], [2.779, 5.827, 8.374], [5.842, 5.8, 6.182], [6.678, 1.872, 8.264], [9.803, 2.257, 7.941], [6.895, 0.259, 5.938], [3.734, 9.435, 9.663], [7.949, 5.272, 12.851], [8.443, 6.611, 13.761], [10.271, 7.116, 8.153], [10.006, 3.238, 6.623], [0.53, 9.339, 11.765], [6.844, 2.991, 12.298], [5.298, 10.439, 5.94], [6.5, 4.785, 10.513], [7.551, 1.84, 11.392], [10.113, 4.796, 7.069], [2.876, 5.554, 6.774], [8.895, 7.682, 8.812], [7.25, 2.007, 9.792], [9.101, 2.018, 11.988], [5.101, 9.616, 10.507], [5.837, 1.808, 16.262], [0.428, 3.786, 12.862], [8.03, 8.326, 7.607], [5.33, 5.017, 13.025], [1.516, 6.285, 6.189], [4.959, 3.155, 16.138], [9.98, 8.085, 11.519], [4.183, 9.732, 8.106], [4.556, 1.052, 12.23], [0.881, 2.665, 5.974], [4.234, 6.1, 6.051], [9.251, 8.554, 10.128], [7.407, 2.134, 15.852], [2.634, 10.439, 10.329], [3.414, 6.471, 9.744], [3.01, 3.944, 6.581], [10.464, 6.344, 6.73], [6.355, 4.455, 5.366], [4.367, 0.51, 7.144], [0.897, 7.912, 16.231], [0.248, 0.644, 9.734], [6.39, 5.927, 9.342], [2.219, 2.569, 6.892], [7.271, 3.165, 5.781], [0.384, 2.134, 9.107], [2.944, 8.031, 9.785], [9.401, 7.14, 5.724], [5.075, 1.674, 8.046], [0.508, 9.911, 19.927], [9.137, 10.1, 23.436], [3.591, 4.926, 19.388], [3.6, 9.956, 20.073], [5.636, 8.637, 22.042], [9.297, 0.449, 19.794], [2.136, 0.86, 21.856], [2.137, 3.385, 22.044], [7.387, 0.894, 23.811], [9.156, 5.938, 19.705], [2.547, 7.946, 18.573], [6.029, 1.473, 17.889], [7.386, 7.518, 22.332], [3.885, 6.145, 23.803], [5.234, 9.21, 18.533], [5.55, 0.536, 19.737], [2.137, 10.102, 23.437], [3.888, 8.953, 23.863], [9.135, 0.854, 21.853], [7.395, 3.258, 18.758], [7.255, 1.942, 20.241], [0.872, 6.089, 17.977], [5.663, 4.135, 18.369], [4.179, 7.326, 20.222], [7.293, 8.339, 18.346], [3.887, 0.894, 23.807], [2.137, 8.635, 22.045], [9.088, 7.387, 18.248], [5.637, 6.111, 21.85], [3.698, 3.673, 17.769], [3.886, 2.27, 22.336], [9.136, 3.38, 22.047], [5.637, 4.854, 23.432], [7.384, 3.704, 23.862], [3.885, 7.521, 22.334], [1.006, 5.785, 16.005], [7.386, 8.952, 23.859], [1.945, 6.038, 19.718], [2.957, 5.057, 16.598], [0.388, 3.701, 23.862], [7.4, 4.724, 20.152], [5.638, 10.103, 23.436], [9.138, 8.632, 22.044], [0.384, 6.142, 23.812], [8.596, 0.563, 16.634], [8.898, 4.486, 18.211], [9.14, 6.104, 21.851], [2.062, 0.852, 19.608], [2.131, 6.109, 21.853], [3.887, 3.704, 23.862], [8.976, 1.834, 18.205], [0.501, 8.452, 18.25], [0.386, 7.515, 22.337], [9.484, 9.851, 17.937], [5.689, 5.793, 19.681], [0.212, 3.93, 16.235], [0.387, 8.951, 23.863], [7.386, 6.145, 23.803], [7.438, 9.98, 19.631], [2.136, 4.853, 23.435], [7.385, 2.267, 22.337], [0.339, 7.341, 20.185], [6.083, 6.771, 17.998], [0.387, 2.266, 22.336], [5.636, 3.387, 22.041], [7.356, 7.257, 20.193], [8.961, 7.858, 12.814], [0.327, 1.957, 20.126], [5.639, 0.861, 21.855], [9.137, 4.852, 23.436], [0.384, 0.892, 23.808], [0.425, 4.729, 20.036], [6.062, 8.932, 14.957], [1.501, 0.984, 16.06], [7.15, 7.028, 14.654], [1.186, 1.38, 12.017], [3.976, 1.912, 19.988], [1.721, 10.365, 17.782], [2.522, 8.302, 14.976], [1.534, 5.582, 12.357], [5.438, 9.164, 13.074], [9.224, 3.476, 14.595], [3.653, 1.232, 13.97], [2.295, 10.219, 14.533], [4.418, 7.782, 15.502], [9.666, 5.907, 14.653], [0.194, 3.424, 18.379], [4.926, 5.592, 15.128], [9.989, 1.145, 15.429], [2.074, 2.478, 18.131], [2.156, 6.27, 14.254], [7.353, 9.448, 16.477]]}, "structure_after_r2SCAN": {"cell_angstrom": [10.5, 10.5, 29.0], "elements": "O Si O O O O O O O O O O O Si Si Si O O Si Si O O O O Si Si O Si Si O Si O Si O O O O Si O Si Si O O O Si O O O O O Si O O O O O O O Si O Si O Si O O Si Si Si Si O O O O Hf O O O Hf O O O Hf O O Hf O O Hf Hf O O Hf O O O O Hf O O O O Hf Hf O Hf O Hf Hf O Hf O O O Hf O O Hf O O Hf O O O Hf Hf O Hf O O O O Hf Hf O O Hf O O O O O Hf O O In In O O O O In In O La In O O O In La O O O O", "tags": "10011000111011110011001000001110011011000111110101101001111000011100110012112122211122112221111112212122222121121222112122112111221221122111222111111111111111111111", "positions_angstrom": [[6.927, 0.502, 11.926], [8.002, 7.991, 6.022], [7.133, 3.147, 7.393], [7.86, 6.586, 9.447], [5.045, 6.824, 9.671], [8.863, 3.274, 5.486], [6.727, 7.056, 5.636], [1.797, 2.548, 8.472], [5.053, 0.756, 15.024], [2.514, 2.49, 15.268], [3.031, 5.622, 10.954], [3.029, 1.208, 6.558], [0.088, 6.752, 11.221], [5.346, 10.523, 11.841], [0.072, 2.633, 11.768], [3.553, 8.641, 18.844], [7.755, 9.486, 5.361], [6.931, 1.698, 5.137], [6.444, 4.708, 12.083], [1.156, 0.132, 10.973], [6.109, 5.636, 7.769], [7.339, 0.576, 7.497], [0.158, 3.244, 10.28], [2.779, 5.827, 8.374], [5.842, 5.8, 6.182], [6.678, 1.872, 8.264], [9.803, 2.257, 7.941], [6.895, 0.259, 5.938], [3.722, 9.487, 9.65], [7.807, 5.474, 12.683], [8.256, 6.796, 13.609], [10.271, 7.116, 8.153], [10.006, 3.238, 6.623], [0.514, 9.367, 11.747], [6.868, 3.13, 12.3], [5.298, 10.439, 5.94], [6.36, 4.812, 10.463], [7.486, 1.918, 11.406], [10.113, 4.796, 7.069], [2.876, 5.554, 6.774], [8.895, 7.682, 8.812], [7.208, 2.027, 9.803], [9.057, 2.032, 11.938], [5.11, 9.816, 10.402], [5.619, 1.969, 15.907], [0.341, 3.838, 12.804], [8.03, 8.326, 7.607], [5.241, 5.109, 13.023], [1.516, 6.285, 6.189], [4.831, 3.348, 15.671], [9.916, 8.166, 11.448], [4.183, 9.732, 8.106], [4.444, 1.35, 12.043], [0.881, 2.665, 5.974], [4.234, 6.1, 6.051], [9.214, 8.657, 10.057], [7.207, 2.268, 15.605], [2.615, 10.471, 10.338], [3.433, 6.527, 9.705], [3.01, 3.944, 6.581], [10.464, 6.344, 6.73], [6.355, 4.455, 5.366], [4.367, 0.51, 7.144], [0.647, 8.056, 15.883], [0.232, 0.673, 9.741], [6.372, 5.974, 9.322], [2.219, 2.569, 6.892], [7.271, 3.165, 5.781], [0.381, 2.152, 9.101], [2.94, 8.079, 9.788], [9.401, 7.14, 5.724], [5.075, 1.674, 8.046], [0.185, 9.942, 19.601], [8.784, 10.122, 23.038], [3.219, 4.925, 18.919], [3.284, 9.973, 19.726], [5.283, 8.658, 21.644], [8.996, 0.476, 19.415], [1.784, 0.881, 21.458], [1.784, 3.407, 21.646], [7.034, 0.915, 23.414], [8.837, 5.999, 19.285], [2.226, 7.956, 18.227], [5.623, 1.604, 17.524], [7.033, 7.54, 21.934], [3.532, 6.166, 23.405], [4.894, 9.256, 18.131], [5.216, 0.597, 19.354], [1.784, 10.124, 23.039], [3.535, 8.974, 23.465], [8.782, 0.876, 21.455], [7.038, 3.321, 18.365], [6.876, 1.994, 19.846], [0.504, 6.21, 17.625], [5.301, 4.202, 17.931], [3.871, 7.356, 19.822], [6.932, 8.383, 17.977], [3.534, 0.916, 23.409], [1.784, 8.656, 21.647], [8.75, 7.511, 17.886], [5.284, 6.132, 21.453], [3.341, 3.658, 17.207], [3.533, 2.291, 21.938], [8.783, 3.402, 21.649], [5.284, 4.875, 23.034], [7.03, 3.726, 23.464], [3.532, 7.542, 21.936], [0.757, 5.917, 15.676], [7.032, 8.974, 23.461], [1.625, 6.05, 19.333], [2.71, 5.202, 16.213], [0.035, 3.723, 23.464], [7.043, 4.774, 19.735], [5.284, 10.125, 23.038], [8.785, 8.653, 21.646], [0.031, 6.164, 23.414], [8.385, 0.632, 16.252], [8.545, 4.552, 17.784], [8.787, 6.125, 21.453], [1.754, 0.894, 19.274], [1.778, 6.13, 21.455], [3.534, 3.725, 23.464], [8.637, 1.891, 17.853], [0.218, 8.506, 17.886], [0.033, 7.536, 21.939], [9.309, 9.981, 17.523], [5.314, 5.809, 19.266], [0.021, 4.022, 15.917], [0.034, 8.973, 23.466], [7.033, 6.167, 23.406], [7.125, 10.037, 19.206], [1.783, 4.874, 23.037], [7.032, 2.288, 21.94], [-0.009, 7.36, 19.817], [5.736, 6.789, 17.535], [0.034, 2.288, 21.938], [5.283, 3.408, 21.644], [6.963, 7.291, 19.775], [8.863, 8.023, 12.708], [-0.021, 1.99, 19.748], [5.286, 0.882, 21.457], [8.784, 4.873, 23.038], [0.031, 0.913, 23.41], [0.078, 4.764, 19.626], [5.701, 9.139, 14.746], [1.227, 1.022, 15.824], [6.955, 7.268, 14.446], [1.165, 1.439, 11.998], [3.644, 1.934, 19.66], [1.504, 10.367, 17.489], [2.235, 8.447, 14.565], [1.427, 5.582, 12.126], [5.02, 9.38, 12.897], [8.946, 3.627, 14.368], [3.428, 1.473, 13.744], [2.122, 10.412, 14.261], [4.094, 7.961, 15.267], [9.402, 6.051, 14.532], [-0.151, 3.444, 18.002], [4.975, 5.854, 15.174], [9.778, 1.279, 15.076], [1.746, 2.515, 17.827], [1.818, 6.478, 13.941], [7.082, 9.571, 16.181]]}, "run_times": ["melt and quench of 2 cells with the learned potential PET-MAD, 64 runs (164 atoms): 2,007 to 5,425 s each on 4 vCPUs (AMD EPYC, Intel Xeon).", "r²SCAN relaxation, 127 runs (164 atoms): 134 to 1,088 s each on 16 vCPUs (AMD EPYC, Intel Xeon).", "HSE06 single point, 4 runs (164 atoms): 428 to 749 s each on 16 vCPUs (AMD EPYC)."]}